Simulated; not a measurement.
{"formula": "Ce2NiS4", "space_group": "P2_1/m", "property": "relaxed structure and formation energy", "method": {"name": "r²SCAN", "program": "dft", "known_error": "On magnetic metals in our tests, it missed measured formation enthalpies by 0.08 eV per atom and volumes by 2% on average. Its competing phases and elements may have used any of our builds. Put on one zero, their energies agreed within 0.13 meV per atom in nine of ten, but about one magnetic run in fifty ended in another state."}, "notes": ["A learned potential took the relaxation's first steps, and DFT finished it. No distortion of lower symmetry was looked for, except any that an order of spins or orbitals brings, so the crystal may be unstable against one.", "The hull is built from a list of measured and predicted phases of these elements, in the same method. Most of those were relaxed by a learned potential and then loosely by DFT, which in a few left the potential's cell as it was.", "In our tests the cohesive energies of 22 transition metals missed by 0.4 eV per atom on average, and a compound carries its elements' errors in proportion.", "The states at the Fermi level are averaged over about 0.1 eV.", "A label such as Ce1 counts that element's sites, in the structure's order.", "The formation energy is relative to fcc Ce, ferromagnetic fcc Ni and orthorhombic S₈.", "Our list of phases has no other structure of this formula, so none was compared.", "r²SCAN leaves the 4f electron of trivalent Ce at the Fermi level, which can make an insulator a metal. A partly filled 4f shell has several states in r²SCAN, and a calculation can end in one that is up to 0.1 eV per atom above the lowest.", "Without a U, r²SCAN can turn an insulating sulfide or selenide with moments into a metal, as r²SCAN did GaV₄S₈ in our tests, though most such metals had no gap in HSE06 either.", "r²SCAN can give a metal moments that are too large, or that the real one lacks, and can choose the wrong order.", "The moment on Ce is the spin alone, without the orbital moment, which opposes the spin and is usually larger."], "caution": "Some of these results are doubtful; see the notes after them.", "structure": {"cell": {"a": 6.586, "b": 5.767, "c": 7.991, "beta": 107.23}, "sites": [["Ce", "2e", 0.2293, 0.25, 0.4315], ["Ce", "2e", 0.2477, 0.25, 0.9387], ["Ni", "2e", 0.7431, 0.25, 0.8157], ["S", "2e", 0.9198, 0.25, 0.0974], ["S", "2e", 0.9274, 0.25, 0.6184], ["S", "4f", 0.4928, 0.5068, 0.7438]], "relaxed_in": "r²SCAN", "before_relaxation": {"source": "a calculated one from the Alexandria database", "space_group": "P2_1/m", "cell": {"a": 6.47, "b": 5.797, "c": 7.796, "beta": 107.4}, "sites": [["Ce", "2e", 0.2361, 0.25, 0.4316], ["Ce", "2e", 0.2527, 0.25, 0.9401], ["Ni", "2e", 0.7402, 0.25, 0.8103], ["S", "2e", 0.9216, 0.25, 0.0999], ["S", "2e", 0.9291, 0.25, 0.6142], ["S", "4f", 0.4854, 0.51, 0.7419]]}}, "values": {"formation_energy_eV_per_atom": -1.807, "energy_above_hull_meV_per_atom": 62, "cohesive_energy_eV_per_atom": 5.3, "band_gap_eV": 0.0, "states_at_fermi_level_per_eV_per_atom": 0.71, "unenhanced_sommerfeld_coefficient_mJ_per_K2_per_mol_of_atoms": 1.68, "density_g_per_cm3": 5.35, "volume_Å3_per_atom": 20.71, "magnetic_order": "ferrimagnetic", "kind_of_order_is_decided_in_this_method": false, "net_moment_μB_per_formula_unit": 1.16, "dimensions_of_bonding": 3, "is_polar": false, "nearest_neighbours_Å": {"Ni–S": 2.16, "Ce–S": 2.79}, "neighbours": {"Ce1": "8 S at 2.82 to 3.05 Å", "Ce2": "8 S at 2.79 to 3.07 Å and 1 Ni at 3.17 Å", "Ni": "4 S (2 at 2.16, 1 at 2.21 and 1 at 2.26 Å) and 1 Ce at 3.17 Å [NiS₄, with angles of 86, 110, 114 and 119°]", "S1": "1 Ni at 2.21 Å and 4 Ce (1 at 2.81, 1 at 2.84 and 2 at 3.07 Å)", "S2": "1 Ni at 2.26 Å and 4 Ce (1 at 2.79, 1 at 2.82 and 2 at 3.05 Å)", "S3": "1 Ni at 2.16 Å and 4 Ce at 2.95 to 2.98 Å"}, "shortest_distances_of_other_pairs_Å": {"Ce–Ce": 3.97}, "lowest_mixture_of_other_formulas": [{"formula": "Ce2S3", "space_group": "Pnma", "share_of_atoms": 0.714, "formation_energy_eV_per_atom": -2.422, "structure_is_from": "the Materials Project"}, {"formula": "NiS", "space_group": "P6_3/mmc", "share_of_atoms": 0.286, "formation_energy_eV_per_atom": -0.486}], "energy_above_that_mixture_meV_per_atom": 62}, "notes_on_the_results": {"notes": ["Through its 8 S, Ce1 shares faces with 2 Ce, edges with 6 Ce and 3 Ni, and corners with 6 Ce and 2 Ni. Through its 8 S, Ce2 shares faces with 2 Ce, edges with 6 Ce and 4 Ni, and corners with 6 Ce. Through its 4 S, Ni shares edges with 7 Ce, and corners with 2 Ce.", "The relaxed crystal is itself among the listed phases, one from Alexandria.", "The magnetic order is undecided, since the lowest states are too close to rank with confidence."]}, "run_times": {"relaxation_and_ground_state": ["The learned potential PET-OMat, first guess at the structure, which DFT may not use (14 atoms): 8 s on 4 vCPUs (AMD EPYC).", "r²SCAN single point (14 atoms, 36 k-points, spin-polarised): 7.4 min on 4 vCPUs (AMD EPYC).", "r²SCAN single point, 41 runs (spin-polarised): from 58 s (14 atoms, 120 k-points, light settings) to 20 min (28 atoms, 60 k-points, light settings) on 16 vCPUs, summing to 3.6 h.", "r²SCAN single point, 2 runs (28 atoms, spin-polarised): 35 min (192 k-points) and 57 min (168 k-points) on 32 vCPUs (AMD EPYC).", "r²SCAN relaxation (14 atoms, 150 k-points, spin-polarised, 10 steps): 6.6 min on 16 vCPUs (AMD EPYC).", "r²SCAN relaxation, 2 runs (spin-polarised, 6 steps): 22 min (14 atoms, 336 k-points) and 72 min (28 atoms, 90 k-points) on 32 vCPUs (AMD EPYC).", "r²SCAN single point (14 atoms, 120 k-points, light settings): 23 s on 4 vCPUs (Intel Xeon).", "r²SCAN single point, 9 runs (28 atoms, spin-polarised): from 34 s (60 k-points, light settings) to 1.9 min (168 k-points) on 16 vCPUs, summing to 7.7 min.", "r²SCAN single point, with its SCF unconverged, 2 runs (spin-polarised, light settings): 2.6 min (28 atoms, 60 k-points) and 4.4 min (14 atoms, 120 k-points) on 16 vCPUs.", "r²SCAN relaxation (28 atoms, 90 k-points, spin-polarised, 5 steps): 2.9 min on 16 vCPUs (AMD EPYC).", "r²SCAN relaxation, with its SCF unconverged (14 atoms, 336 k-points, spin-polarised): 3.9 min on 16 vCPUs (AMD EPYC).", "r²SCAN single point with band energies, 3 runs (14 atoms, 336 k-points, bands at 256 k-points, spin-polarised): 8.2 to 28 min each on 16 vCPUs, summing to 45 min.", "Together these used 177 vCPU-hours."]}}